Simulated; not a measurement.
{"property": "XPS core-level shifts at a defect", "host": "zinc-blende ZnSe", "formula": "ZnSe", "space_group": "F-43m", "defect": "Sc on a site of Zn", "symbol": "Sc_Zn(+1)", "charge": 1, "series": ["Core-level shifts of the host's atoms around a guest on a site of Zn in zinc-blende ZnSe"], "method": "Every value is calculated by DFT, and not measured, in the plane-wave PAW program VASP 6.6.1. The cell has 216 sites, on a lattice from r²SCAN in our DFT code, with one mean-value k-point, a cutoff of 320 eV, a finer grid for the density than usual and the PAW files Sc_sv, Se_GW and Zn. The start is the lowest state of this charge in an earlier search of many sites, shapes and spins, in r²SCAN and HSE06. Its relaxation is in the meta-GGA r²SCAN, as a closed shell. That state's bonds, charges and core levels are used to choose at most three atoms, within 5.5 Å of the defect. On that structure, r²SCAN, the screened hybrid HSE06 and the GGA PBEsol give each one's binding energy as the difference of two total energies (ΔSCF), without and with a whole core hole. Its electron leaves the cell, the valence electrons relax, and the atoms and the other core electrons are held. The hole has no spin, and there is no spin–orbit coupling. Such an energy holds a constant of the PAW file, so only its shift is given, from a reference in the same supercell. Our own code aligns each cell with the perfect one by its far atoms' core levels, and takes out the potential of a charged defect's images, as Kumagai and Oba's point charges (Phys. Rev. B 89, 195205) in the crystal's calculated static permittivity. Bader charges are from critic2, with the smooth valence density summed in the whole density's basins, so they can differ from all-electron ones. The warm-ups start from neutral atoms' density, which in a charged cell draws a harmless warning from VASP's mixer (BRMIX).", "definitions": "A positive shift is to a higher binding energy. It's that between two peaks of one sample, with one Fermi level, in the limit of few defects. A defect that moves the Fermi level also moves all the peaks together, which isn't counted. A charged defect's own potential is counted, with no screening by free carriers or by a nearby defect of the other sign. The initial-state part is from the Kohn–Sham core level in the ground state, and the screening part is the rest, which is negative where the electrons screen the hole better than at the reference. The final state is the one that an SCF with a closed shell reached, and there are no satellites, widths or intensities. Few atoms lie beside a dilute defect, so a shift doesn't show that its peak could be seen. A small v is a vacancy.", "lab_check": "This method missed its lab check, whose mark was a mean miss of 25%. On 36 shifts of a host's atom with one or two known bonds changed, r²SCAN's mean miss was 0.63 eV, or 56% of the measured shifts' mean size (59% in HSE06 and 52% in PBEsol). Of the 34 that were measured at 0.3 eV or more, it gave 33 the right sign and 1 almost no shift, but it gave the smaller shift of Si–H in silicon the wrong sign. All are lines of O, C, Si, Ge or As, so no metal's line was checked, and none was measured at a lone defect in a bulk crystal. They are of the same bond at a surface, at an interface or in a film, where its strain, screening and charge differ. Our shift was too large in 13 of the 14 where our defect was charged (mostly O–H), and too small in 15 of the 22 where it was neutral. On 6 shifts between two forms of a guest, mostly in heavily doped or implanted samples, r²SCAN's mean miss was 2.55 eV (89%), with every sign right. Most of that miss is from two shifts in SiO₂ between forms of opposite charge, which it made about 2.5 times too large.", "known_error": "In our tests in r²SCAN, a cell about twice as large moved 35 shifts at 16 charged defects by a mean 0.02 eV (1.5% of their mean size) and at most 0.08, and 12 shifts at 6 neutral ones by a mean 0.04 eV (6%) and at most 0.15, at a deep defect in silicon. A cutoff of 600 eV with harder PAW files for the light elements moved 20 shifts by a mean 0.01 eV (0.7%). Like atoms' core levels in the perfect cells differ by up to 0.04 eV, and mostly by under 0.01, so a shift of under 0.1 eV means little. Searching 47 defects again, with three times the random moves, found a state that was over 0.1 eV lower at 5 of their 154 stable charges (3%), all in oxides.", "notes": ["Sc's own line isn't given, as this defect is the reference for Sc's other forms in this crystal."], "lines": [{"line": "Se 3d", "atom": "Se2", "which": "the Se whose bonds the defect changes most, or one of several such, which is on or near a site of its own, 2.6 Å from the nearest part of the defect", "neighbours_in_r²SCAN": "3 Zn at 2.50 Å and 1 Sc at 2.56 Å", "Bader_charge_in_r²SCAN_e": -0.95, "against": "the line of Se in the perfect crystal", "shift_eV": {"r²SCAN": 0.44, "HSE06": 0.48, "PBEsol": 0.39}, "agreement_between_methods": "The three methods agree on the sign. They span 0.09 eV, or 21% of their mean size.", "parts_in_r²SCAN_eV": {"initial_state": 0.4, "screening": 0.04}, "alignment_and_images_included_in_r²SCAN_eV": 0.26, "reference_sites_in_r²SCAN": [{"neighbours": "4 Zn at 2.45 Å", "Bader_charge_e": -0.8}]}, {"line": "Zn 2p", "atom": "Zn17", "which": "of the Zn at and around the defect, the one with the largest initial-state shift, which is on or near a site of its own, 4.1 Å from the nearest part of the defect", "neighbours_in_r²SCAN": "4 Se at 2.43 to 2.50 Å", "Bader_charge_in_r²SCAN_e": 0.8, "against": "the line of Zn in the perfect crystal", "shift_eV": {"r²SCAN": 0.38, "HSE06": 0.4, "PBEsol": 0.36}, "agreement_between_methods": "The three methods agree on the sign. They span 0.04 eV, or 11% of their mean size.", "parts_in_r²SCAN_eV": {"initial_state": 0.4, "screening": -0.02}, "alignment_and_images_included_in_r²SCAN_eV": 0.26, "reference_sites_in_r²SCAN": [{"neighbours": "4 Se at 2.45 Å", "Bader_charge_e": 0.8}]}], "structure_in_r²SCAN": {"shape": "One Sc lies on a 4-fold site of Zn, with 4 Se at 2.56 Å.", "largest_force_eV_per_Å": 0.02, "triplet_above_the_closed_shell_at_this_structure_and_k_point_eV": 2.42, "nearest_and_most_shifted_atoms": {"columns": "atom, x, y and z (Å from the defect's middle), Bader charge (e), and initial-state shift (eV; Se 3d and Zn 2p) from its own site in the perfect crystal, or for one of the defect's own atoms from its reference", "rows": ["Sc1 0.000 0.000 0.000 +1.75 –", "Se2 -1.482 -1.481 1.478 -0.95 +0.40", "Se3 -1.482 1.479 -1.481 -0.95 +0.41", "Se4 1.480 1.481 1.482 -0.95 +0.41", "Se5 1.477 -1.483 -1.483 -0.95 +0.42", "Zn6 2.881 2.882 -0.031 +0.80 +0.40", "Zn7 2.881 0.028 -2.886 +0.80 +0.40", "Zn8 2.882 -2.885 0.028 +0.80 +0.40", "Zn9 -2.889 0.031 2.880 +0.80 +0.39", "Zn10 -0.033 2.885 2.884 +0.80 +0.40", "Zn11 2.887 -0.032 2.883 +0.80 +0.40", "Zn12 -2.886 2.883 0.026 +0.80 +0.40", "Zn13 0.030 -2.886 2.884 +0.80 +0.39", "Zn14 -2.886 -0.032 -2.886 +0.80 +0.40", "Zn15 0.030 2.885 -2.888 +0.80 +0.40", "Zn16 -2.887 -2.888 -0.036 +0.80 +0.39", "Zn17 -0.033 -2.888 -2.888 +0.80 +0.40"]}, "primitive_cell_Å": ["2.8333 -2.8333 0.0000", "-2.8333 0.0000 -2.8333", "2.8333 2.8333 0.0000"], "supercell_matrix": [[-3, 0, 3], [-3, 0, -3], [-3, -6, -3]], "nearest_image_Å": 17}, "run_times": ["r²SCAN relaxation in VASP, with core levels and a triplet's single point (216 atoms): 2,563 s on 16 vCPUs (AMD EPYC).", "r²SCAN relaxation of the perfect cell in VASP, with core levels (216 atoms): 1,270 s on 16 vCPUs (AMD EPYC).", "r²SCAN single point in VASP, and its Bader charges in critic2, 2 runs (216 atoms): 962 to 1,498 s each on 16 vCPUs (AMD EPYC, Intel Xeon).", "r²SCAN single points without a core hole and with each, in VASP, from a semilocal warm-up, 3 runs (216 atoms): 1,303 to 2,131 s each on 16 vCPUs (Intel Xeon).", "HSE06 single point without a core hole, in VASP, from a semilocal warm-up, 2 runs (216 atoms): 5,948 to 6,090 s each on 16 vCPUs (AMD EPYC, Intel Xeon).", "HSE06 single point with a core hole, in VASP, from a semilocal warm-up, 4 runs (216 atoms): 6,177 to 6,882 s each on 16 vCPUs (AMD EPYC, Intel Xeon).", "PBEsol single points without a core hole and with each, in VASP, from a semilocal warm-up, 3 runs (216 atoms): 960 to 1,522 s each on 16 vCPUs (AMD EPYC, Intel Xeon).", "PBEsol single point without a core hole, in VASP, from a semilocal warm-up (216 atoms): 450 s on 16 vCPUs (AMD EPYC)."]}